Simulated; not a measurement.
{"formula": "Y4AuAl3", "space_group": "P4/mmm", "property": "Bader charges", "method": {"name": "r²SCAN, with Bader's analysis of the density", "program": "our DFT code", "known_error": "In our tests on over 100 crystals, our DFT code's and VASP's mean charges of an element differed by 0.01 e in the median, and by about 0.3 e at most, in perchlorates, where our DFT code's match a calculation with all the electrons."}, "notes": ["Sites are numbered by element in the order of the structure's list, and are given only where an element's atoms differ by 0.05 e or more.", "A Bader charge is not an oxidation state: in a salt it's usually smaller, and in an alloy it also counts how the atoms share the space.", "Our own script averages the atoms' charges, and gives any maximum of the density on a bond between two like atoms of a non-metal or metalloid to those atoms.", "Electrons between the atoms, as in an electride, count as an atom's unless the density has a maximum there.", "The values leave out spin–orbit coupling."], "values": {"mean_charges_e": {"Y": 1.46, "Au": -1.82, "Al": -1.34}, "charges_of_unlike_sites_e": {"Y1": 1.57, "Y2": 1.35}, "mean_basin_volumes_Å3": {"Y": 17.2, "Au": 31.1, "Al": 29.3}}, "structure": {"cell": {"a": 3.613, "c": 14.36}, "sites": [["Y", "2g", 0, 0, 0.122], ["Y", "2g", 0, 0, 0.375], ["Au", "1c", 0.5, 0.5, 0], ["Al", "1d", 0.5, 0.5, 0.5], ["Al", "2h", 0.5, 0.5, 0.251]], "relaxed_in": "r²SCAN", "starting_structure": "a calculated one from the Alexandria database"}, "ground_state": {"method": "r²SCAN", "program": "our DFT code", "energy_above_hull_meV_per_atom": 57, "magnetic_order": "none"}, "run_times": {"this_property": ["Our DFT code, r²SCAN single point with Bader charges (8 atoms, 484 k-points): 17 s on 4 vCPUs (AMD EPYC)."]}}